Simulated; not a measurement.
{"fragment": "CH3O", "formula": "CH3O", "covered_by": "(EtCp)*, 3 in the cell, or 1.6 a nm²", "abbreviations": {"EtCp": "ethylcyclopentadienyl, C7H9"}, "face": "Ir(211)", "about": "Part of a network of reactions for the thermal atomic layer deposition of Ir on itself. The slab was cut from the crystal at rev-vdW-DF2's lattice (a = 3.859 Å), and is 8.5 Å thick, with its lowest 50% of atoms held. It has (111) terraces three atoms wide, between (100) steps. In rev-vdW-DF2's tests of this slab with Cl, CO and an adatom, a finer k-mesh than the energies' moved an energy of adsorption by up to 0.008 eV (0.4%), a wider cell (where the site was the same) by 0.009 eV (0.5%), and more held layers by 0.02 eV (1.2%), where the percentages are of those energies' mean size.", "method": "Plane-wave PAW DFT in our DFT code. rev-vdW-DF2 made the structures and vibrations, from starts that learned potentials proposed, and r²SCAN+rVV10, optB88-vdW and RPBE are single points on those structures. optB88-vdW is close kin to rev-vdW-DF2, so their agreement shows little. RPBE has no dispersion, so it binds large fragments too weakly, to the slab and to each other. A star marks what is adsorbed. Energies are electronic, with no zero-point energy unless they say so. PET-MAD ran with D3 dispersion. The slab is Ir120, with its lowest 60 atoms held, in a cell of 1.82 nm² by 25 Å, with a dipole correction. Its k-mesh is 2×2 shifted for structures and 2×2 shifted for energies, which are extrapolated from a Gaussian smearing of 0.2 eV. Each energy had a search for lower electronic states. rev-vdW-DF2's also tested for a magnet, and the other methods have spin only where it found one. In a bond or a structure the slab's atoms are marked (s) and the layer's (l), and z is from the slab's highest atom under the layer alone. Atoms count as bonded within 1.22 times the sum of their covalent radii plus 0.1 Å, and hollows of different stacking aren't told apart. Wavenumbers are with the slab held still, so by the reduced mass the stretch of a bond to one of its atoms is too low, by up to about half where that atom is much the lighter. The layer is held still too, so the stretch of a heavy atom's bond to one of its light atoms can be several times too low. The layer's copies are spectators, and whatever the equation names is added to them. Every structure has that same count, which stay whole on the slab but are arranged anew, and its energy is taken against the layer alone, as its own search arranged it, which needn't be the lowest way. What is added can squeeze the spectators into the rest of a small cell, which can cost more than on a wide face at this coverage. Only a metal atom that is added, bare or in a complex, may bond to spectators, and not if one of its ligands is their like. Any other bond to one counts as another species, and so as another step. Whether such a layer would form, or last at a process's temperature, isn't tested here.", "the_layer_alone_in_rev-vdW-DF2": {"copies_by_their_bonds": {"C to 1 Ir (×5)": 2, "C to 1 Ir (×4)": 1}}, "known_errors": ["Against 9 binding energies of H, O and small molecules on Ru, Rh and Ir, derived from measurements, the mean absolute error was 0.33 eV (29% of the mean size) in rev-vdW-DF2, 0.49 (43%) in r²SCAN+rVV10, 0.33 (29%) in optB88-vdW and 0.29 (25%) in RPBE. In rev-vdW-DF2, all of them were too strong. RPBE's error is mostly that of NH₃ and two alkanes, which it binds too weakly or not at all. In rev-vdW-DF2, 7 differences between them of over 0.2 eV (0.61 on average) were 25% off, and 100% had the right sign. So rev-vdW-DF2 missed our pass mark (0.2 eV and 25%, with differences under 50% off and 85% right in sign). Trends between faces are barely tested. No measured case had a halogen, a precursor or a large ligand, or was on Mo or a compound.", "That check is of clean faces. Among spectators only two values were checked, water's binding among O on Ru and CO's barrier to burning among O on Rh (with 0.44 of a layer, against the measured 0.5), and the mean absolute error was 0.18 eV (20% of the mean size) in rev-vdW-DF2, 0.33 (37%) in r²SCAN+rVV10, 0.18 (21%) in optB88-vdW and 0.27 (30%) in RPBE. These are too few for a pass.", "A lower arrangement may exist. A fragment that is no step's reactant has seldom had such a start.", "Of 161 random states and tops on covered faces, a search twice as long from another seed found one lower by over 0.1 eV for 29 (18%), by 1.12 eV at most, and only a higher one for 25. It found one for 1 of the 2 that had none.", "In 14 random cases with no spin in the narrower cells, VASP's r²SCAN+rVV10 gave the saddles' heights over their two ends within 0.008 eV of this program's on average (1.0% of their mean size), and 0.04 eV at worst."], "search": "The learned potential PET-MAD relaxed 66 starts, and then 32 changes to the lowest. Some were set aside, as it bonded to a spectator (2 starts); a spectator broke up (2 starts); it broke up (1 start). Another learned potential relaxed the lowest again. DFT relaxed 4 of the proposed structures.", "reaction": "CH4(g) + H2O(g) → CH3O* + 1.5 H2(g)", "its_energy_eV": {"covered": {"rev-vdW-DF2": 0.34, "r²SCAN+rVV10": 0.31, "optB88-vdW": 0.25, "RPBE": 1.13, "range": "0.88 eV, 173% of their mean size (0.09 eV without RPBE)", "signs": "agree"}, "clean": {"rev-vdW-DF2": 0.26, "r²SCAN+rVV10": 0.21, "optB88-vdW": 0.18, "RPBE": 0.98}}, "rise_from_the_clean_face_eV": {"rev-vdW-DF2": 0.09, "r²SCAN+rVV10": 0.1, "optB88-vdW": 0.07, "RPBE": 0.16, "range": "0.09 eV, 86% of their mean size (0.03 eV without RPBE)", "signs": "agree"}, "in_rev-vdW-DF2": {"bonded": "O to 2 Ir", "bonded_on_the_clean_face": "O to 2 Ir", "bonds_to_the_slab_Å": {"O5–Ir(s)": [2.11, 2.11]}, "own_bonds_Å": {"C1–H2": 1.1, "C1–H3": 1.1, "C1–H4": 1.1, "C1–O5": 1.44}, "bader_charge_e": -0.44, "bader_charges_e": {"C1": 0.46, "H2": 0.03, "H3": 0.01, "H4": 0.01, "O5": -0.95}, "work_function_eV": {"the_layer_alone": 4.12, "with_it": 4.02}, "wavenumbers_cm-1": "82 129 158 233 335 361 963 1122 1129 1398 1415 1428 2893 2968 2985", "to_the_nearest_spectators_Å": ["H2–H(l) 2.81", "O5–H(l) 2.82", "H4–H(l) 3.47"], "structure_Å": "C1 0.00 0.00 2.25; H2 0.86 0.16 1.57; H3 -0.16 0.89 2.88; H4 0.20 -0.88 2.88; O5 -1.21 -0.24 1.51; Ir(s) -1.22 -1.64 -0.07; Ir(s) -1.77 1.05 -0.06; H(l) 3.40 1.25 2.11; H(l) -3.41 -1.60 2.62; H(l) 0.45 -4.32 2.53"}, "notes": ["Some of the clean face's values are from a cell of another width."], "run_times": ["a search for a fragment's layers with the learned potential PET-MAD (280 atoms): 9,107 s on 16 vCPUs (Intel Xeon).", "anneals by molecular dynamics, and relaxations with a learned potential, and not DFT (168 atoms): 125 s on one shared H100.", "relaxations with a learned potential, and not DFT, 2 runs (168 to 173 atoms): 2 to 3 s each on one shared H100.", "rev-vdW-DF2 relaxation of a slab in our DFT code, 8 runs (168 to 173 atoms): 439 to 1,137 s each on 16 vCPUs (AMD EPYC, Intel Xeon).", "rev-vdW-DF2 single point on a slab in our DFT code, with a search for lower electronic states, 4 runs (168 to 173 atoms): 85 to 839 s each on 16 vCPUs (AMD EPYC, Intel Xeon).", "a search for a fragment's poses with the learned potential PET-MAD (125 atoms): 176 s on 16 vCPUs (Intel Xeon).", "a search for a fragment's poses among spectators with the learned potential PET-MAD (173 atoms): 822 s on 16 vCPUs (Intel Xeon).", "r²SCAN+rVV10 single point on a slab in our DFT code, with a search for lower electronic states, 2 runs (168 to 173 atoms): 577 to 797 s each on 16 vCPUs (Intel Xeon).", "optB88-vdW single point on a slab in our DFT code, with a search for lower electronic states, 2 runs (168 to 173 atoms): 150 to 319 s each on 16 vCPUs (Intel Xeon).", "RPBE single point on a slab in our DFT code, with a search for lower electronic states, 2 runs (168 to 173 atoms): 91 to 147 s each on 16 vCPUs (Intel Xeon).", "rev-vdW-DF2 force constants of an adsorbate by finite differences in our DFT code (173 atoms): 2,569 s on 16 vCPUs (Intel Xeon)."]}